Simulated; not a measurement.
{"formula": "C8H4F6N4Zn", "space_group": "P6_4", "property": "spontaneous polarisation and its reversal", "method": {"name": "r²SCAN+rVV10, by the Berry phase along a path from a relaxed non-polar structure, at 0 K", "program": "The DFT code, with our own scripts for that structure, the path, the branch and the barrier", "known_error": "No measurement tests this route's polarisation, but those of 22 ferroelectric phases were typically 28% from the measured ones in our tests."}, "notes": ["The polarisation by this route is the change from the reference, a non-polar structure halfway to the reversed crystal, on the one branch that the Berry phase follows over 8 points of a path from there to the crystal, which are interpolated and not relaxed. It is the charge that this route carries, and one that moves other atoms, or turns whole molecules, can give another size or the opposite sign.", "Protons move on this route. One that turns whole molecules or groups right over isn't tried, and may be far easier, with a polarisation of another size or the opposite sign.", "The reference was relaxed with its symmetry held, and is given with its own axes, origin and order of sites.", "The reference is the top of the path. Another route could be easier.", "References were sought only in the crystal's primitive cell. An antipolar order that needs a larger cell wasn't tried, and could lie far lower, even below the crystal.", "The remaining notes are on the crystal's structure and ground state.", "The gap in r²SCAN+rVV10 is typically 20 to 30% too narrow, by our tests."], "caution": "Some of these results are doubtful; see the notes after them.", "structure": {"cell": {"a": 8.375, "c": 13.057}, "sites": [["Zn", "3b", 0.5, 0.5, 0.0009], ["C", "6c", 0.0375, 0.2491, 0.8147], ["C", "6c", 0.1115, 0.8583, 0.5633], ["C", "6c", 0.2413, 0.7226, 0.4908], ["C", "6c", 0.2903, 0.579, 0.465], ["N", "6c", 0.125, 0.4187, 0.7683], ["N", "6c", 0.1314, 0.7063, 0.5691], ["H", "6c", 0.0262, 0.8796, 0.6169], ["H", "6c", 0.0933, 0.8611, 0.7882], ["F", "6c", 0.17, 0.4513, 0.399], ["F", "6c", 0.1958, 0.5427, 0.0872], ["F", "6c", 0.1945, 0.7065, 0.2158]], "relaxed_in": "r²SCAN+rVV10", "starting_structure": "a measured one from the Crystallography Open Database"}, "values": {"spontaneous_polarisation_μC_per_cm2": null, "switching_barrier_upper_bound_meV_per_atom": 149, "polar_well_depth_upper_bound_meV_per_atom": 149, "ideal_switching_field_upper_bound_MV_per_cm": 379, "polarisation_by_this_route_μC_per_cm2": 24.6, "its_components_along_the_axes_μC_per_cm2": {"c": -24.6}, "quanta_between_branches_μC_per_cm2": {"c": 26.4}, "shifts_along_the_polarisation_Å": {"Zn": 0.14, "C1": -0.06, "C2": -0.21, "C3": 0.27, "C4": 0.61, "N1": 0.24, "N2": 0.01, "H1": -0.47, "H2": -0.16, "F1": -0.7, "F2": 0.78, "F3": -0.08}, "reference_band_gap_eV": 2.77, "reference_energy_above_the_crystal_meV_per_atom": 149, "reference_structure": {"space_group": "P6_422", "cell": {"a": 9.436, "c": 11.391}, "sites": [["Zn", "3c", 0.5, 0, 0], ["C", "6j", 0.2637, 0.5274, 0.5], ["C", "6j", 0.352, 0.704, 0.5], ["C", "12k", 0.0804, 0.2787, 0.4647], ["N", "12k", 0.1233, 0.4368, 0.4415], ["H", "12k", 0.0306, 0.2078, 0.2359], ["F", "6i", 0.2863, 0.5726, 0], ["F", "12k", 0.2128, 0.4975, 0.8021]]}}, "ground_state": {"method": "r²SCAN+rVV10", "program": "dft", "energy_above_hull_meV_per_atom": 264, "magnetic_order": "none"}, "notes_on_the_results": {"notes": ["The polarisation is given as this route's and not as the crystal's, since the route breaks covalent bonds of C and F, and so doesn't show that a field could reverse the crystal.", "The shifts of the crystal's sites run from the reference to the crystal, and are measured from the mean of the F atoms. The largest shift in any direction is 1.22 Å, of F.", "The ideal field comes from the path's steepest slope of the energy against the polarisation, with the whole crystal turning over at once. That is 4.5 times the path's mean slope, against 1.5 in a simple double well. Much of it may therefore arise because the points between the ends aren't relaxed. Real crystals switch at far lower fields, by moving the walls between domains, if they don't break down first.", "The path has a gap at every point that was calculated.", "The remaining notes are on the crystal's structure and ground state.", "Its volume ends 8% smaller than in the measured structure from which it began."]}, "run_times": {"this_property": ["r²SCAN+rVV10 relaxation, 3 runs (69 atoms): from 35 s (4×4×4 k-mesh, 2 steps) to 67 s (18 k-points, 13 steps) on 16 vCPUs, summing to 2.3 min.", "r²SCAN+rVV10 single point with band energies, 2 runs (69 atoms, 18 k-points): 21 s (bands at 14 k-points) and 38 s (bands at 30 k-points) on 16 vCPUs (AMD EPYC).", "r²SCAN+rVV10 single point with Berry-phase polarisation, 8 runs (69 atoms, 3×3×3 k-mesh): 9 to 22 s each on 16 vCPUs (AMD EPYC), summing to 2.0 min.", "Together these used 84 vCPU-minutes."]}}